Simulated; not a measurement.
{"formula": "NdBO3", "space_group": "P-1", "property": "relaxed structure and formation energy", "method": {"name": "r²SCAN", "program": "our DFT code", "known_error": "On compounds of trivalent lanthanides with 4f in the core in our tests, it missed measured volumes by 1.5% and five formation enthalpies by 0.1 eV per atom on average. Its competing phases and elements may have used any of our builds. Put on one zero, their energies agreed within 0.13 meV per atom in nine of ten, but about one magnetic run in fifty ended in another state."}, "notes": ["The hull is built from a list of measured and predicted phases of these elements, in the same method. Most of those were relaxed by a learned potential and then loosely by DFT, which in a few left the potential's cell as it was.", "A label such as Nd1 counts that element's sites, in the structure's order.", "The formation energy is relative to double hcp Nd, α-rhombohedral B and O₂ molecules.", "A real form can lie above another if it is made at high pressure or temperature. DFT can also misrank two forms, as r²SCAN puts rutile above anatase, and hcp Co above bcc.", "Nd is calculated as trivalent, with its 4f electrons held in the core, so their moment and levels are left out. Its PAW file is pslibrary's, regenerated with an added f projector that was set by agreement with VASP.", "Holding 4f in the core leaves false steps in formation energy from one lanthanide to the next. In our tests against measurement, and relative to La₂O₃, the sesquioxides in plain r²SCAN are bound too weakly by 0.4 eV for each Pr, 0.25 for Nd and 0.1 for Sm, and too strongly by up to 0.1 for Tb to Er and 0.2 for Tm. Gd's and Lu's, with 4f in the valence, are 0.15 and 0.2 too weak on that scale. The steps are smaller in alloys. The energy above the hull mostly cancels these steps. A frozen 4f shell overstates the lanthanides' contraction. In our r²SCAN tests against measured cells, insulators' volumes were typically 2% too large with Pr or Nd and 1 to 2% too small with Dy to Tm, against 0.5% too large with Y, La or Lu.", "The gap in r²SCAN is usually too narrow, but the 4f levels that are left out, above all Pr's and Tb's, can really lie inside a wide gap, and make the real one narrower still."], "values": {"formation_energy_eV_per_atom": -3.288, "energy_above_hull_meV_per_atom": 6, "band_gap_eV": 5.64, "gap_is_direct": false, "least_direct_gap_eV": 5.83, "density_g_per_cm3": 5.52, "volume_Å3_per_atom": 12.22, "magnetic_order_without_4f_moments": "none", "dimensions_of_bonding": 3, "is_polar": false, "nearest_neighbours_Å": {"B–O": 1.35, "Nd–O": 2.33}, "neighbours": {"Nd1": "9 O (8 at 2.33 to 2.67 and 1 at 3.17 Å) [1 more O at 3.72 Å]", "Nd2": "8 O at 2.34 to 2.61 Å", "B1 and B2": "3 O at 1.35 to 1.40 Å", "O1": "1 B at 1.36 Å and 2 Nd at 2.33 and 2.43 Å", "O2, O3, O4 and O5": "1 B at 1.38 to 1.40 Å and 3 Nd at 2.42 to 2.62 Å", "O6": "1 B at 1.35 Å and 3 Nd (1 at 2.34, 1 at 2.67 and 1 at 3.17 Å)"}, "shortest_distances_of_other_pairs_Å": {"Nd–B": 2.81, "Nd–Nd": 3.8}, "lowest_mixture_of_other_formulas": [{"formula": "Nd2B4O9", "space_group": "P-1", "share_of_atoms": 0.75, "formation_energy_eV_per_atom": -3.077, "structure_is_by_analogy": true}, {"formula": "Nd2O3", "space_group": "Ia-3", "share_of_atoms": 0.25, "formation_energy_eV_per_atom": -3.616, "structure_is_from": "the Materials Project"}], "energy_above_that_mixture_meV_per_atom": -76}, "measured": ["Measured at 293 K: a = 6.300 Å, b = 6.549 Å, c = 6.549 Å, α = 93.90°, β = 107.69° and γ = 107.30° (Noirault et al., Acta Crystallographica E, 2006; COD 2210987). The relaxed volume is 1.0% larger. In the measured cell, the relaxed fractional coordinates put every atom within 0.02 Å of its measured place.", "The measured melting point is 1843 ± 20 K, by optical pyrometry (Levin et al., American Mineralogist, 1961).", "Measured: volume 12.10 Å³/atom (293 K, diffraction)."], "structure": {"cell": {"a": 6.313, "b": 6.576, "c": 6.576, "alpha": 93.77, "beta": 107.98, "gamma": 107.18}, "sites": [["Nd", "2i", 0.0627, 0.3475, 0.2711], ["Nd", "2i", 0.4365, 0.215, 0.8093], ["B", "2i", 0.0233, 0.7864, 0.2423], ["B", "2i", 0.4954, 0.2742, 0.2745], ["O", "2i", 0.0265, 0.0268, 0.767], ["O", "2i", 0.0877, 0.3601, 0.6469], ["O", "2i", 0.1481, 0.7171, 0.1301], ["O", "2i", 0.3753, 0.8308, 0.799], ["O", "2i", 0.3794, 0.3843, 0.1284], ["O", "2i", 0.4629, 0.2705, 0.4684]], "relaxed_in": "r²SCAN", "before_relaxation": {"source": "a measured one from the Crystallography Open Database", "space_group": "P-1", "cell": {"a": 6.3, "b": 6.549, "c": 6.549, "alpha": 93.9, "beta": 107.69, "gamma": 107.3}, "sites": [["Nd", "2i", 0.0602, 0.345, 0.2699], ["Nd", "2i", 0.4385, 0.2155, 0.8082], ["B", "2i", 0.0222, 0.7853, 0.2444], ["B", "2i", 0.4965, 0.2727, 0.2756], ["O", "2i", 0.0286, 0.0277, 0.7672], ["O", "2i", 0.0881, 0.362, 0.6449], ["O", "2i", 0.1487, 0.7164, 0.1311], ["O", "2i", 0.3754, 0.8314, 0.8004], ["O", "2i", 0.38, 0.3847, 0.1295], ["O", "2i", 0.4649, 0.2694, 0.4698]]}}, "notes_on_the_results": {"notes": ["DFT reaches this structure both by itself and after a learned potential has taken the relaxation's first steps. No distortion of lower symmetry was looked for, except any that an order of spins or orbitals brings, so the crystal may be unstable against one.", "Through its 9 O, Nd1 shares a face with 1 Nd, edges with 6 Nd and 2 B, and corners with 2 Nd and 5 B. Through its 8 O, Nd2 shares a face with 1 Nd, edges with 5 Nd and 2 B, and corners with 2 Nd and 4 B. Through its 3 O, B1 shares edges with 2 Nd, and corners with 4 Nd. Through its 3 O, B2 shares edges with 2 Nd, and corners with 5 Nd.", "The crystal lies 6 meV per atom above another structure of this formula, a measured one (COD 7209470) in space group Pnma. That structure has a formation energy of −3.294 eV per atom and 11.7 Å³ per atom, and is listed with 20 atoms in its primitive cell. On its own mesh of k-points, that structure's gap is 5.3 eV in r²SCAN.", "The relaxed crystal is itself among the listed phases, one from the Materials Project, and the Materials Project or the COD lists a sample in its space group.", "No moments survive from a start with parallel spins.", "The band gap is indirect, from Γ to the zone-boundary point k = (0.5, −0.5, 0). The least direct gap lies at a point near k = (−0.39, 0.1, 0.54). Here k is in the reciprocal axes of the conventional cell."]}, "run_times": {"relaxation_and_ground_state": ["The learned potential PET-OMat, first guess at the structure, which DFT may not use (20 atoms): 12 s on 4 vCPUs (Intel Xeon).", "Our DFT code, r²SCAN single point, 3 runs (20 atoms): from 9 s (48 k-points, spin-polarised) to 15 s (180 k-points) on 16 vCPUs (AMD EPYC), summing to 33 s.", "Our DFT code, r²SCAN relaxation, 2 runs (20 atoms): 13 s (48 k-points, 7 steps) and 14 s (36 k-points, 6 steps) on 16 vCPUs (AMD EPYC).", "Our DFT code, r²SCAN single point with band energies, 3 runs (20 atoms, 48 k-points): from 8 s (bands at 59 k-points) to 14 s (bands at 180 k-points) on 16 vCPUs (AMD EPYC), summing to 31 s.", "Together these used 25 vCPU-minutes."]}}